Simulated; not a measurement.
{"formula": "C11H14N2O4", "space_group": "P-1", "property": "orbital make-up of the electronic states", "method": {"name": "r²SCAN+rVV10, with Löwdin's projections of the states", "program": "our DFT code", "known_error": "In our tests on 61 crystals, our DFT code and VASP agreed within 0.05 eV on a centre and 1 point on a share nine times in ten, but another choice of orbitals often changes a share by 10 to 60% of itself, and typically moves a centre by 0.1 eV, or by 0.3 for an early metal's d and 0.7 for a metal's p."}, "notes": ["Our DFT code projects the states on free atoms' orbitals, made orthogonal by Löwdin's method, and our own script averages over energy, so counts and shares are approximate.", "A shell's centre is the mean energy of the middle 80% of its filled states, over all its element's atoms, and its marks are the means around their 10% and 90% points. Its count includes its share of the bonds, so a formally empty shell has one too.", "What a shell has below the lowest energy that is counted, as in the 2s bands of N, O and F, is left out, so its count can be short.", "Energies are from the valence-band top, and states are counted down to −12 eV. A shell may have gaps between its marks, so its centre is a mean and needn't be a level. Weight in a distant band can pull a mark far out, and the centre too.", "The shares of the highest filled and the lowest empty state are means over any states that are degenerate with them. Those within 0.3 eV can differ, since a flatter band nearby can outweigh that state.", "The rest of the states lies in shells that aren't named, such as most elements' outer s, or in no orbital, as between the atoms."], "caution": "The crystal's structure or ground state is in some doubt; see the notes after the results.", "structure": {"cell": {"a": 5.823, "b": 7.225, "c": 13.192, "alpha": 81.03, "beta": 80.21, "gamma": 87.07}, "sites": [["C", "2i", 0.0356, 0.2349, 0.3798], ["C", "2i", 0.0743, 0.5136, 0.805], ["C", "2i", 0.0843, 0.7035, 0.0345], ["C", "2i", 0.0951, 0.3527, 0.8764], ["C", "2i", 0.2138, 0.7479, 0.6441], ["C", "2i", 0.2449, 0.5681, 0.7187], ["C", "2i", 0.2643, 0.9149, 0.6955], ["C", "2i", 0.2993, 0.2387, 0.8635], ["C", "2i", 0.3792, 0.7506, 0.5406], ["C", "2i", 0.445, 0.4567, 0.7066], ["C", "2i", 0.4733, 0.2957, 0.7775], ["H", "2i", 0.0556, 0.1064, 0.4336], ["H", "2i", 0.0517, 0.8253, 0.9788], ["H", "2i", 0.0823, 0.3999, 0.1816], ["H", "2i", 0.0719, 0.3539, 0.4162], ["H", "2i", 0.1443, 0.9211, 0.7681], ["H", "2i", 0.1661, 0.2279, 0.3104], ["H", "2i", 0.2437, 0.0464, 0.6439], ["H", "2i", 0.3424, 0.8756, 0.4872], ["H", "2i", 0.3552, 0.6287, 0.5043], ["H", "2i", 0.4419, 0.902, 0.7126], ["H", "2i", 0.4654, 0.0202, 0.9082], ["H", "2i", 0.4139, 0.5096, 0.3571], ["H", "2i", 0.4391, 0.4049, 0.0676], ["H", "2i", 0.4381, 0.2458, 0.4507], ["O", "2i", 0.1667, 0.7618, 0.3161], ["O", "2i", 0.3162, 0.085, 0.9317], ["O", "2i", 0.2882, 0.9588, 0.1783], ["O", "2i", 0.4277, 0.686, 0.9323], ["N", "2i", 0.2791, 0.6125, 0.0214], ["N", "2i", 0.3148, 0.8131, 0.2407]], "relaxed_in": "r²SCAN+rVV10", "starting_structure": "a measured one from the Crystallography Open Database"}, "values": {"filled_shells": {"C 2p": {"electrons_per_atom": 2.8, "centre_eV": -4.74, "lower_mark_eV": -9.0, "upper_mark_eV": -1.6}, "H 1s": {"electrons_per_atom": 0.6, "centre_eV": -4.99, "lower_mark_eV": -9.2, "upper_mark_eV": -2.6}, "O 2p": {"electrons_per_atom": 4.5, "centre_eV": -4.52, "lower_mark_eV": -9.0, "upper_mark_eV": -1.4}, "N 2p": {"electrons_per_atom": 2.5, "centre_eV": -6.09, "lower_mark_eV": -8.8, "upper_mark_eV": -1.1}}, "shares_within_0.3_eV_of_the_valence_band_top_percent": {"C 2p": 55, "O 2p": 30, "N 2p": 13, "the rest": 1}, "shares_within_0.3_eV_of_the_conduction_band_bottom_percent": {"O 2p": 40, "C 2p": 31, "N 2p": 26, "the rest": 3}, "shares_of_the_highest_filled_state_percent": {"C 2p": 60, "O 2p": 28, "N 2p": 10, "the rest": 1}, "shares_of_the_lowest_empty_state_percent": {"O 2p": 40, "C 2p": 31, "N 2p": 26, "the rest": 3}}, "ground_state": {"method": "r²SCAN+rVV10", "program": "our DFT code", "energy_above_hull_meV_per_atom": 328, "magnetic_order": "none"}, "notes_on_the_results": {"notes": ["The remaining notes are on the crystal's structure and ground state.", "Its volume ends 6% smaller than in the measured structure from which it began. The calculation leaves out thermal and zero-point expansion.", "In our tests on crystals of molecules, so narrow a gap in r²SCAN+rVV10 was typically 25 to 40% narrower than HSE06's, which may itself be too narrow."]}, "run_times": {"this_property": ["Our DFT code, r²SCAN+rVV10 single point with density of states (62 atoms, 60 k-points, 400-point k-mesh for the density of states): 76 s on 16 vCPUs (AMD EPYC)."]}}